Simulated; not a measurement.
{"formula": "Sr3Mn2RuO9", "space_group": "P-3m1", "property": "Mössbauer parameters", "of": {"nucleus": "99Ru"}, "method": {"name": "r²SCAN", "program": "dft", "known_error": "In our tests its isomer shifts missed 11 measured ones by 0.06 mm/s on average, of a range of 1.9."}, "notes": ["The parameters are for atoms at rest. Velocities are for the γ ray of 89.4 keV. They are calculated without the U, on the structure and in the magnetic order that r²SCAN+U gave. The coupling is eQVzz, for the excited level's tabulated quadrupole moment Q of +231 mb (Stone, IAEA, INDC(NDS)-0833, 2021).", "The hyperfine field rests on the calculated magnetic order, leaves out its orbital and dipolar parts, which can be as large, and isn't given as a value. In our tests on two oxides, with parallel spins, it was 0.9 and 2.9 times the measured one.", "The isomer shift is against Ru metal, from the density at the nucleus by a straight line that is fitted to the measured shifts of 11 sites. Four of those are complex ions, which we calculated in salts of our own choice. We haven't compared this nucleus's calculated couplings with measured ones.", "The gradients are those of the magnetic state, whose order, uneven filling of the orbitals or slight distortion can give a site a gradient or an asymmetry that the structure's symmetry forbids.", "The gradient at Ru depends on how its open d shell is filled, which spin–orbit coupling, left out here, can change. In our tests on four salts of Fe with nearly degenerate d orbitals, the splittings were mostly 1.6 to 3 times too large.", "The remaining notes are on the crystal's structure and ground state.", "r²SCAN+U can choose the wrong magnetic order, or give one to a crystal that really has none."], "caution": "The crystal's structure or ground state is in some doubt; see the notes after the results.", "structure": {"cell": {"a": 5.481, "c": 6.716}, "sites": [["Sr", "1a", 0, 0, 0], ["Sr", "2d", "1/3", "2/3", 0.3273], ["Mn", "2d", "1/3", "2/3", 0.8386], ["Ru", "1b", 0, 0, 0.5], ["O", "3e", 0.5, 0, 0], ["O", "6i", 0.1668, 0.8332, 0.6668]], "relaxed_in": "r²SCAN+U (U = 1.7 eV on Mn)", "starting_structure": "a calculated one from the Alexandria database"}, "values": {"sites": {"Ru": {"isomer_shift_mm_per_s": 0.01, "quadrupole_coupling_mm_per_s": 0.0, "Vzz_1e21_V_per_m2": -0.022, "asymmetry": 0, "Vzz_axis": "along c", "contact_hyperfine_field_T": null}}}, "ground_state": {"method": "r²SCAN+U", "program": "dft", "energy_above_hull_meV_per_atom": 11, "magnetic_order": "ferrimagnetic"}, "notes_on_the_results": {"notes": ["At Ru the calculation gives a contact hyperfine field of +43.5 T, counted as positive along the crystal's net spin moment.", "By Löwdin's projections, Ru's d orbitals hold 6.02 electrons, and dxy + dx²−y² − (dxz + dyz)/2 − dz² is 0.00, with z along the axis of Vzz. These counts move charge from anions to cations, so they compare only between sites with like neighbours, and to about 0.03 electron. A positive imbalance makes Vzz more positive, but uneven p orbitals, which aren't counted, often outweigh it.", "The remaining notes are on the crystal's structure and ground state.", "The Mn ions lie on a symmetry axis and, by a rough count from the net moment, may have their d level partly filled, and no run started from a Jahn–Teller distortion that alternates from ion to ion. So r²SCAN+U could have missed a gap that needs such a distortion, or an order of the orbitals or charges.", "The electrons with a U may settle in several states, and this is the lowest that a search found in this cell.", "The crystal comes out as a metal with its U, which suits insulators: a U favours moments, and an order of charges or orbitals that would open a gap can be missed.", "The ground state leaves out spin–orbit coupling, which is strong on Ru, and can change or remove the moments, and with them the order and any gap."]}, "run_times": {"this_property": ["r²SCAN single point (15 atoms, 72 k-points, spin-polarised): 22 s on 4 vCPUs (AMD EPYC).", "r²SCAN single point, 2 runs (15 atoms, 486 k-points, spin-polarised): 26 to 28 s each on 16 vCPUs (AMD EPYC).", "r²SCAN single point with electric field gradients, 2 runs (15 atoms, spin-polarised): 27 s (486 k-points) and 41 s (1,152 k-points) on 16 vCPUs (AMD EPYC).", "Together these used 34 vCPU-minutes."]}}